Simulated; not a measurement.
{"formula": "Mn3Ni4Zn", "space_group": "R-3m", "property": "Bader charges", "method": {"name": "r²SCAN, with Bader's analysis of the density", "program": "our DFT code", "known_error": "In our tests on over 100 crystals, our DFT code's and VASP's mean charges of an element differed by 0.01 e in the median, and by about 0.3 e at most, in perchlorates, where our DFT code's match a calculation with all the electrons."}, "notes": ["A Bader charge is not an oxidation state: in a salt it's usually smaller, and in an alloy it also counts how the atoms share the space.", "Our own script averages the atoms' charges, and gives any maximum of the density on a bond between two like atoms of a non-metal or metalloid to those atoms.", "Electrons between the atoms, as in an electride, count as an atom's unless the density has a maximum there.", "The remaining notes are on the crystal's structure and ground state.", "r²SCAN can give a metal moments that are too large, or that the real one lacks, and can choose the wrong order.", "r²SCAN's large moments on Mn made several metals' volumes over 5% too large in our tests."], "values": {"mean_charges_e": {"Mn": 0.6, "Ni": -0.49, "Zn": 0.16}, "mean_basin_volumes_Å3": {"Mn": 11.0, "Ni": 13.2, "Zn": 11.7}}, "structure": {"cell": {"a": 4.097, "c": 20.12}, "sites": [["Mn", "3a", 0, 0, 0], ["Mn", "6c", 0, 0, 0.2485], ["Ni", "6c", 0, 0, 0.124], ["Ni", "6c", 0, 0, 0.3742], ["Zn", "3b", 0, 0, 0.5]], "relaxed_in": "r²SCAN", "starting_structure": "a calculated one from the Alexandria database"}, "ground_state": {"method": "r²SCAN", "program": "our DFT code", "energy_above_hull_meV_per_atom": 4, "magnetic_order": "ferromagnetic"}, "run_times": {"this_property": ["Our DFT code, r²SCAN single point with Bader charges (8 atoms, 864 k-points, spin-polarised): 2.8 min on 4 vCPUs (Intel Xeon)."]}}